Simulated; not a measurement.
{"formula": "Cs3NaMo2O8", "space_group": "P-3m1", "property": "lattice thermal conductivity", "of": {"temperature_K": 300}, "method": {"name": "the phonons' Boltzmann equation with three-phonon, four-phonon and isotope scattering, and wave-like tunnelling between branches, on forces from r²SCAN", "program": "The DFT code, phono3py 4.13 and FourPhonon 1.3, with our own scripts for the force constants", "known_error": "In our tests near 300 K, some in PBEsol, crystals that were too anharmonic for this method or had imaginary modes came out at 0.3 to 4 times the measured value."}, "notes": ["The crystal is taken as perfectly ordered, and any mixing of its elements on one kind of site, as in a solid solution, would usually lower the conductivity, and greatly if their masses differ widely.", "An element's sites are numbered in the order in which the structure lists them.", "Wavevectors q are in the reciprocal axes of the conventional cell.", "The remaining notes are on the crystal's structure and ground state.", "In a wide-gap oxide of Ti, V, Nb, Ta, Mo or W, the gap in r²SCAN is typically 0 to 15% below the measured edge of absorption, by our tests."], "caution": "Some of these results are doubtful; see the notes after them.", "structure": {"cell": {"a": 6.336, "c": 8.24}, "sites": [["Cs", "1a", 0, 0, 0], ["Cs", "2d", "1/3", "2/3", 0.3304], ["Na", "1b", 0, 0, 0.5], ["Mo", "2d", "1/3", "2/3", 0.7642], ["O", "2d", "1/3", "2/3", 0.977], ["O", "6i", 0.1815, 0.8185, 0.6889]], "relaxed_in": "r²SCAN", "starting_structure": "a calculated one from the Open Quantum Materials Database"}, "values": {"conductivity_W_per_m_K": null}, "ground_state": {"method": "r²SCAN", "program": "dft", "energy_above_hull_meV_per_atom": 4, "magnetic_order": "none"}, "notes_on_the_results": {"notes": ["The conductivity isn't settled, since at 300 K the calculated widths of its phonons are on average 52.0% of their frequencies, counting none as over 100%, and we trust this perturbation theory only up to 8%. Without four-phonon scattering, whose calculated rates are unsure once they are so high, the mean width would be 11.9%. The fitted force constants give no imaginary phonon.", "The solution itself came to 0.48 W/(m K), as a mean over directions. That and the figures below may be far off, and count as no values. In our tests, crystals that were too anharmonic mostly came out at 0.4 to 0.9 times their measured conductivities, but CuI at 4 times. The force constants were fitted to the forces in 86 randomly displaced supercells, with Born charges found by perturbation theory with r²SCAN.", "By direction, the solution came to 0.44 W/(m K) in the plane of a and b, and 0.58 along c.", "The heat capacity is 1.64 MJ/(m³ K). In displacements as large as classical thermal motion's, the cubic forces are 16% of the harmonic ones. The strongest bonds set that figure, which says little of a loosely held atom. Over all the modes, most of which carry little heat, the phonons' widths are on average 52.0% of their frequencies, and would be 11.9% without four-phonon scattering. Four-phonon collisions make 73% of the scattering of those that carry the heat.", "Half of the heat is carried by phonons below 53 cm⁻¹, and nine tenths below 345, in a spectrum that reaches 931 and whose widest gap runs from 356 to 810. Half is carried by free paths of over 0.43 nm, in modes that hold 4.2% of the heat capacity. Half is carried by phonons that are faster than 1.3 km/s, and half by those that live longer than 0.42 ps. These medians follow whichever modes still carry the heat, so more scattering can raise them.", "By frequency, in steps of 50 cm⁻¹ from zero, the shares of the heat are 45, 25, 4, 3, 0, 0, 18 and 1%, with 5% above 400. By branch, counted from the lowest at each wavevector, the first 6 carry 14, 11, 5, 5, 5 and 9%, and the other 36 together 52%.", "These are the 8 modes with the largest shares of the heat on this mesh of 567 wavevectors, each with its number of equivalent wavevectors, its frequency, speed and lifetime, and their joint share: branch 2 at q = (1/9, 0, 0), ×6, 11 cm⁻¹, 1.6 km/s, 2.2 ps, 2.7%; branch 3 at q = (1/9, 0, 0), ×6, 21 cm⁻¹, 2.8 km/s, 0.74 ps, 2.7%; branch 2 at q = (1/9, 0, 1/7), ×6, 20 cm⁻¹, 2.1 km/s, 1.4 ps, 2.6%; branch 1 at q = (1/9, 0, 0), ×6, 10 cm⁻¹, 1.4 km/s, 2.5 ps, 2.3%; branch 1 at q = (0, 0, 1/7), ×2, 8 cm⁻¹, 1.4 km/s, 7.2 ps, 2.0%; branch 2 at q = (0, 0, 1/7), ×2, 8 cm⁻¹, 1.4 km/s, 7.2 ps, 2.0%; branch 7 at q = (0, 1/9, 2/7), ×6, 45 cm⁻¹, 3.2 km/s, 0.48 ps, 1.5%; branch 1 at q = (0, 1/9, 1/7), ×6, 15 cm⁻¹, 1.6 km/s, 1.2 ps, 1.2%. The modes nearest Γ also stand for the longer waves that the mesh misses, so their shares, and those of the lowest frequencies, depend on the mesh. The four-phonon rates are sampled at random, so the lifetime and share of a mode that is scattered mostly that way can be far off.", "It would be 67% higher without four-phonon scattering, the same with one isotope of each element, and the same by relaxation times. Tunnelling between modes gives 87% of it, or 0.42 W/(m K), which is left out of the shares of the heat above. In grains of 100 nm, whose walls scatter every phonon, it is 0.48 W/(m K), or 100% as much. That includes 0.42 W/(m K) of tunnelling, which was calculated again with the walls' scattering added to the modes' widths. Of the heat in those grains, tunnelling aside, half is carried below 54 cm⁻¹ and nine tenths below 345, and the lowest three branches carry 29%. With tunnelling, the conductivity within such a grain is 0.44 W/(m K) along a, 0.44 along b and 0.57 along c. Tunnelling isn't calculated again for the mean values without four-phonon scattering and with one isotope of each element, but is held at 0.42 W/(m K).", "By the fitted force constants, the lowest optical mode at Γ is 33 cm⁻¹, moving the atoms mostly perpendicular to c, with 59% of its kinetic energy on Cs (57% on Cs1) and 35% on O (25% on O1 and 10% on O2); and the lowest mode of the waves that double the cell, at A, is 26 cm⁻¹, moving the atoms mostly perpendicular to c, with 80% of its kinetic energy on Cs (67% on Cs1 and 13% on Cs2) and 14% on O (12% on O2). Under 40 cm⁻¹ the fit can be off by tens of cm⁻¹, and can hide a weak instability. A mode can be low because its atoms are heavy, so these shares needn't show which atom is held most loosely.", "At 300 K its phonons are strongly damped. Heat then also shifts their frequencies, which is left out, and can change the value by a third or more. The widths and the four-phonon share may be too high, and the conductivity too low, since the crystal has stiff bonds, with phonons up to 931 cm⁻¹, and where such bonds swing, as in a molecular ion, this method can overstate four-phonon scattering.", "A separate calculation of its harmonic spectrum, by frozen waves, found no imaginary mode at its own wavevectors."]}, "run_times": {"this_property": ["Drawing of randomly displaced supercells: 2 s on 4 vCPUs (AMD EPYC).", "r²SCAN single point, 72 runs: from 7 s (42 atoms, 2×2×2 k-mesh) to 19 s (70 atoms, 2×2×2 k-mesh) on 16 vCPUs, summing to 12 min.", "r²SCAN single point, 18 runs: from 14 s (42 atoms, 4 k-points) to 23 s (70 atoms, 2 k-points) on 4 vCPUs (AMD EPYC), summing to 5.7 min.", "r²SCAN DFPT permittivity and Born charges with their ground state (14 atoms, 36 k-points, further k-points of its own for the field's response): 9 s on 16 vCPUs (AMD EPYC).", "phono3py and FourPhonon, phonon Boltzmann transport with three-phonon scattering and randomly sampled four-phonon processes, after a fit of force constants to given forces (14 atoms, 567 three-phonon q-points): 3.6 min on 16 vCPUs (AMD EPYC).", "Together these used 4.7 vCPU-hours."]}}